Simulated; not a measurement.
{"material": "amorphous SiO₂/largely crystalline HfO₂ with an oxide layer of 75% Ba and 25% Eu", "family": "dipole layers between amorphous silica and largely crystalline hafnia", "design": {"dopant": "Eu", "codopant": "Ba", "share": 75}, "added_cations_1e14_per_cm2": {"Ba": 5.44, "Eu": 1.81}, "method": "Learned potentials made this structure. NEP89 quenched the two films, and PET-MAD relaxed them, and then, with every mass set to 25 u, melted the middle of the stack at 5000 K, held it at 3200 K for 4.5 ps, cooled it to 1400 K in 9 ps and then to 100 K, and relaxed it. r²SCAN in VASP at 420 eV (PAW, Γ point, dipole correction) then relaxed it for up to 12 steps, towards 0.12 eV/Å. Atoms tagged 0 stayed where the potentials put them, and those tagged 2 moved as one body. A threshold shift is the vacuum step of a blank, which is the same stack with a layer of HfO₂, less this stack's. The learned potential is poor for open 4f shells, so it melted Y in place of Eu, and only the DFT relaxation tells the two apart. There Eu is trivalent, with its 4f electrons held in the core, so their levels are left out of the gap. Our DFT code has no PAW file of Eu, Gd or Yb with 4f in the core, so VASP calculated these cells. The undoped ones are our DFT code's.", "check_against_measurements": "This method missed its check: for six elements, differences between mean shifts were 0.32 V off, where 0.25 was allowed and predicting no change gives 0.44. That supports a large change's direction, and not its size. The other quantities are unchecked. No measured shift was compared for Ba. No measured shift was compared for Eu.", "limits": "There is no silicon channel, gate metal or fixed charge, and the layer was put at the interface by hand. The potentials have no explicit long-range electrostatics. PET-MAD's energies favour large dipoles more than r²SCAN's do, so it probably exaggerates differences between layers. The slab's free faces can set its gap. The melt's height is fixed by an assumed volume for each oxide, which the added thickness mostly repeats.", "note": "This is one small glass. Its step scatters from glass to glass by 0.6 to 1.2 V, depending on the layer, so only the mean of many is a prediction. A state's shares are of its weight inside VASP's PAW spheres, and another division would give other shares.", "zero_of_the_shifts": "The blank only adds HfO₂ to HfO₂, which should shift nothing, yet its vacuum step lies 0.26 ± 0.05 V from that of the stack with no layer, for an unknown cause. So the zero of these shifts is unsure by about that much, and those from the blank were mostly more negative than the measured ones.", "threshold_shift_of_all_cells_V": {"mean": -1.198, "standard_error": 0.086, "cells": 127, "mean_from_the_stack_with_no_layer": -0.934}, "r2SCAN": {"vacuum_step_hafnia_less_silica_eV": -1.073, "slab_gap_eV": 4.036, "highest_filled_state_shares": {"O": 0.98, "Si": 0.01, "Hf": 0.0, "Eu": 0.0, "Ba": 0.01}, "lowest_empty_state_shares": {"O": 0.32, "Si": 0.04, "Hf": 0.44, "Eu": 0.09, "Ba": 0.11}, "threshold_shift_V": -0.349, "largest_force_left_eV_per_angstrom": 0.067, "dopants": {"Ba": {"effective_coordination_number": 5.43, "oxygen_bond_angstrom": 2.677, "share_of_its_oxygens_on_Si": 0.4, "share_of_its_oxygens_on_Hf": 0.63}, "Eu": {"effective_coordination_number": 5.1, "oxygen_bond_angstrom": 2.305, "share_of_its_oxygens_on_Si": 0.4, "share_of_its_oxygens_on_Hf": 0.7}}, "Si_O_Si_bridges": 43, "oxygens_on_one_Si": 10, "O_O_bonds": 0}, "structure_from_the_learned_potentials": {"cell_angstrom": [10.5, 10.5, 30.0], "elements": "O O Si O O O O O O Si Si O Si Si Si O O O Si O O O Si O O O Si Si O O Si O O O Si O Si O O Si O O O O O Si O Si O Si Si O O Si Si Si O O O O O Si O O O O Si Si O O O O Hf Hf O Hf O O Hf O Hf O O Hf Hf O Hf O Hf O O O O O O Hf O O O O O Hf O Hf O O Hf Hf O O Hf O O O O O O O O O Hf O O O O Hf O O Hf Hf Hf O O Hf O Hf Hf O O O O O Hf O Eu O O O Ba Ba Eu Ba Ba O O Ba O O O Ba O", "tags": "10000100011111010100010000011110100100011101110110011100100100010010101011121212111122212122221111112211112121212221212212112212111122222222112211111111111111111", "positions_angstrom": [[5.097, 4.333, 10.291], [2.27, 1.735, 8.525], [4.449, 5.534, 6.327], [8.019, 7.15, 5.334], [8.524, 3.012, 6.559], [10.363, 5.177, 10.612], [5.318, 6.712, 5.586], [0.569, 9.319, 8.775], [6.514, 10.289, 7.825], [3.112, 0.795, 9.566], [0.822, 5.942, 14.536], [5.871, 9.075, 9.954], [1.806, 2.098, 11.661], [5.34, 9.228, 13.508], [6.81, 8.898, 8.642], [1.358, 1.732, 13.141], [5.598, 1.404, 5.962], [8.34, 8.98, 9.246], [6.651, 0.181, 6.227], [6.735, 7.722, 7.532], [9.37, 0.597, 7.978], [5.025, 10.08, 12.179], [8.494, 4.187, 7.672], [1.124, 5.967, 8.45], [9.398, 8.479, 7.025], [2.342, 7.92, 7.303], [1.857, 1.486, 6.937], [9.96, 3.642, 10.277], [4.649, 1.035, 10.0], [0.702, 4.397, 14.052], [8.46, 1.363, 11.503], [7.057, 4.287, 8.372], [4.083, 5.31, 12.524], [2.818, 5.676, 6.233], [5.484, 4.293, 8.717], [3.201, 3.018, 11.75], [4.62, 2.615, 6.46], [8.17, 0.663, 5.79], [8.886, 5.684, 7.255], [4.094, 6.315, 13.825], [10.42, 7.148, 13.978], [6.965, 9.564, 13.843], [1.88, 10.378, 6.705], [2.475, 6.472, 14.274], [0.777, 2.803, 10.674], [1.22, 5.972, 10.073], [4.791, 5.529, 7.922], [3.737, 4.47, 11.173], [7.017, 0.858, 10.936], [1.972, 9.331, 7.938], [1.638, 6.504, 6.984], [9.626, 0.35, 11.288], [4.539, 9.736, 14.81], [7.708, 0.482, 14.305], [9.27, 1.555, 6.655], [6.573, 7.714, 5.912], [1.41, 7.356, 10.765], [0.367, 1.914, 6.378], [4.869, 4.063, 5.727], [8.732, 2.938, 11.093], [4.868, 2.918, 8.061], [9.285, 6.987, 6.373], [3.149, 9.836, 8.93], [3.344, 3.997, 17.402], [9.59, 3.572, 8.7], [6.321, 9.27, 5.44], [5.669, 0.012, 10.735], [9.541, 9.507, 8.281], [2.27, 0.712, 10.951], [3.066, 2.214, 6.14], [2.558, 5.05, 10.303], [0.346, 6.641, 5.982], [5.031, 2.748, 20.691], [8.194, 1.151, 17.074], [10.078, 8.456, 20.097], [3.079, 0.763, 23.128], [6.883, 10.004, 17.225], [8.329, 9.855, 22.65], [4.836, 6.741, 20.254], [6.578, 7.45, 24.663], [8.254, 1.884, 20.192], [9.571, 3.444, 19.945], [9.057, 0.203, 15.188], [3.663, 10.167, 19.605], [10.078, 6.011, 23.14], [3.075, 4.637, 24.613], [8.332, 3.346, 24.236], [4.828, 5.616, 15.051], [4.83, 8.598, 24.234], [4.406, 1.968, 16.285], [1.33, 7.127, 22.847], [4.827, 1.882, 22.843], [4.829, 7.129, 22.845], [3.077, 9.887, 24.596], [1.71, 0.855, 18.957], [1.08, 7.19, 20.508], [10.144, 1.04, 20.98], [6.582, 0.945, 20.98], [4.994, 8.71, 19.949], [2.94, 0.838, 21.095], [10.077, 7.449, 24.662], [3.079, 6.01, 23.14], [3.623, 10.162, 17.555], [1.367, 2.155, 20.556], [6.724, 6.347, 20.913], [10.005, 6.006, 21.06], [6.578, 6.013, 23.137], [5.197, 0.183, 16.412], [10.083, 2.196, 24.656], [9.057, 0.406, 18.745], [8.329, 8.601, 24.234], [4.441, 1.627, 19.119], [8.334, 4.605, 22.657], [1.333, 1.881, 22.838], [1.324, 9.853, 22.649], [4.115, 6.468, 18.456], [6.581, 9.893, 24.606], [2.116, 8.791, 19.606], [4.834, 9.854, 22.65], [10.084, 4.639, 24.614], [0.32, 9.852, 18.93], [3.079, 2.193, 24.663], [0.512, 5.888, 16.169], [4.939, 4.541, 19.721], [4.824, 4.603, 22.657], [4.828, 3.346, 24.238], [9.259, 2.838, 16.486], [6.579, 4.64, 24.608], [2.906, 4.751, 19.19], [8.315, 5.024, 20.407], [2.761, 2.041, 17.516], [1.416, 3.281, 18.8], [8.327, 7.13, 22.845], [10.081, 0.762, 23.13], [6.579, 2.199, 24.659], [1.329, 8.597, 24.234], [6.579, 0.764, 23.131], [3.081, 7.447, 24.666], [10.078, 9.891, 24.605], [8.33, 1.881, 22.843], [8.404, 5.489, 18.465], [3.001, 3.388, 20.786], [1.332, 3.346, 24.236], [1.329, 4.602, 22.654], [10.238, 4.446, 17.779], [4.866, 7.686, 13.334], [1.522, 2.102, 16.027], [1.273, 6.014, 18.917], [3.298, 3.332, 14.434], [2.534, 7.654, 16.86], [10.39, 2.397, 14.617], [0.671, 9.101, 12.14], [8.984, 7.957, 15.921], [0.303, 9.034, 17.22], [8.199, 1.528, 13.166], [7.589, 8.932, 20.362], [7.286, 2.262, 18.385], [7.004, 3.456, 20.721], [3.005, 6.277, 20.973], [5.919, 4.398, 17.202], [6.761, 1.306, 15.342]]}, "structure_after_r2SCAN": {"cell_angstrom": [10.5, 10.5, 30.0], "elements": "O O Si O O O O O O Si Si O Si Si Si O O O Si O O O Si O O O Si Si O O Si O O O Si O Si O O Si O O O O O Si O Si O Si Si O O Si Si Si O O O O O Si O O O O Si Si O O O O Hf Hf O Hf O O Hf O Hf O O Hf Hf O Hf O Hf O O O O O O Hf O O O O O Hf O Hf O O Hf Hf O O Hf O O O O O O O O O Hf O O O O Hf O O Hf Hf Hf O O Hf O Hf Hf O O O O O Hf O Eu O O O Ba Ba Eu Ba Ba O O Ba O O O Ba O", "tags": "10000100011111010100010000011110100100011101110110011100100100010010101011121212111122212122221111112211112121212221212212112212111122222222112211111111111111111", "positions_angstrom": [[5.095, 4.415, 10.29], [2.27, 1.735, 8.525], [4.449, 5.534, 6.327], [8.019, 7.15, 5.334], [8.524, 3.012, 6.559], [10.351, 5.215, 10.601], [5.318, 6.712, 5.586], [0.569, 9.319, 8.775], [6.514, 10.289, 7.825], [3.132, 0.805, 9.572], [0.994, 6.226, 14.664], [5.893, 9.089, 9.977], [1.862, 2.227, 11.683], [5.401, 9.425, 13.675], [6.81, 8.898, 8.642], [1.411, 1.917, 13.176], [5.598, 1.404, 5.962], [8.341, 8.982, 9.24], [6.651, 0.181, 6.227], [6.735, 7.722, 7.532], [9.37, 0.597, 7.978], [5.107, 10.136, 12.252], [8.494, 4.187, 7.672], [1.124, 5.967, 8.45], [9.398, 8.479, 7.025], [2.342, 7.92, 7.303], [1.857, 1.486, 6.937], [9.976, 3.674, 10.273], [4.672, 1.019, 10.013], [0.856, 4.681, 14.194], [8.456, 1.433, 11.572], [7.057, 4.287, 8.372], [4.133, 5.515, 12.546], [2.818, 5.676, 6.233], [5.484, 4.293, 8.717], [3.236, 3.175, 11.779], [4.62, 2.615, 6.46], [8.17, 0.663, 5.79], [8.886, 5.684, 7.255], [4.222, 6.441, 13.923], [10.639, 7.45, 14.05], [7.007, 9.778, 14.042], [1.88, 10.378, 6.705], [2.65, 6.691, 14.442], [0.819, 2.867, 10.661], [1.186, 6.05, 10.077], [4.791, 5.529, 7.922], [3.767, 4.637, 11.213], [7.052, 0.889, 10.936], [1.972, 9.331, 7.938], [1.638, 6.504, 6.984], [9.635, 0.418, 11.43], [4.568, 10.048, 14.923], [7.705, 0.746, 14.434], [9.27, 1.555, 6.655], [6.573, 7.714, 5.912], [1.284, 7.463, 10.723], [0.367, 1.914, 6.378], [4.869, 4.063, 5.727], [8.758, 2.985, 11.105], [4.868, 2.918, 8.061], [9.285, 6.987, 6.373], [3.149, 9.836, 8.93], [3.321, 4.444, 17.604], [9.59, 3.572, 8.7], [6.321, 9.27, 5.44], [5.71, 0.026, 10.77], [9.541, 9.507, 8.281], [2.326, 0.822, 10.986], [3.066, 2.214, 6.14], [2.565, 5.216, 10.378], [0.346, 6.641, 5.982], [4.943, 3.277, 20.883], [8.172, 1.565, 17.212], [10.022, 8.951, 20.134], [2.975, 1.334, 23.279], [6.852, 10.437, 17.444], [8.225, 10.426, 22.801], [4.746, 7.226, 20.43], [6.473, 8.021, 24.814], [8.178, 2.412, 20.316], [9.458, 3.98, 20.091], [9.049, 0.541, 15.341], [3.616, 10.638, 19.799], [9.974, 6.582, 23.291], [2.971, 5.208, 24.764], [8.228, 3.917, 24.387], [4.983, 5.606, 15.043], [4.726, 9.169, 24.385], [4.483, 2.35, 16.538], [1.226, 7.698, 22.998], [4.723, 2.452, 22.994], [4.725, 7.7, 22.996], [2.972, 10.458, 24.747], [1.694, 1.32, 19.093], [0.993, 7.69, 20.644], [10.045, 1.617, 21.148], [6.498, 1.504, 21.138], [4.934, 9.188, 20.15], [2.849, 1.322, 21.262], [9.973, 8.02, 24.813], [2.975, 6.581, 23.291], [3.679, 10.564, 17.763], [1.312, 2.615, 20.707], [6.634, 6.858, 21.082], [9.891, 6.575, 21.218], [6.474, 6.584, 23.288], [5.199, 0.531, 16.554], [9.978, 2.767, 24.807], [9.096, 0.916, 18.86], [8.225, 9.172, 24.386], [4.346, 2.141, 19.334], [8.23, 5.176, 22.808], [1.229, 2.452, 22.989], [1.22, 10.424, 22.8], [4.021, 6.958, 18.634], [6.477, 10.464, 24.757], [2.058, 9.293, 19.777], [4.73, 10.425, 22.801], [9.979, 5.21, 24.765], [0.324, 10.314, 18.986], [2.975, 2.764, 24.814], [0.6, 6.264, 16.279], [4.827, 5.06, 19.927], [4.72, 5.174, 22.808], [4.724, 3.917, 24.389], [9.274, 3.193, 16.604], [6.475, 5.211, 24.759], [2.824, 5.238, 19.36], [8.231, 5.548, 20.563], [2.802, 2.502, 17.709], [1.363, 3.734, 18.965], [8.223, 7.701, 22.996], [9.977, 1.333, 23.281], [6.475, 2.77, 24.81], [1.225, 9.168, 24.385], [6.475, 1.335, 23.282], [2.977, 8.018, 24.817], [9.974, 10.462, 24.756], [8.226, 2.452, 22.994], [8.3, 5.987, 18.617], [2.902, 3.887, 20.968], [1.227, 3.916, 24.387], [1.225, 5.172, 22.806], [10.166, 4.89, 17.929], [5.0, 7.854, 13.592], [1.652, 2.404, 16.137], [1.196, 6.496, 19.084], [3.467, 3.412, 14.453], [2.545, 8.114, 16.976], [10.488, 2.673, 14.749], [0.802, 9.257, 12.155], [9.14, 8.314, 15.924], [0.358, 9.492, 17.283], [8.114, 1.69, 13.195], [7.543, 9.437, 20.516], [7.26, 2.702, 18.489], [6.922, 3.98, 20.813], [2.902, 6.8, 21.136], [5.875, 4.775, 17.402], [6.736, 1.596, 15.43]]}, "run_times": ["melt and quench of 2 cells with the learned potential PET-MAD, 64 runs (161 atoms): 1,944 to 5,264 s each on 4 vCPUs (AMD EPYC, Intel Xeon).", "r²SCAN relaxation in VASP, 128 runs (161 atoms): 1,142 to 6,429 s each on 16 vCPUs (AMD EPYC, Intel Xeon).", "HSE06 single point in VASP, 4 runs (161 atoms): 1,401 to 2,580 s each on 16 vCPUs (AMD EPYC)."]}